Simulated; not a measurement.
{"series": "Permittivity and gap: rutile TiO₂ with n times 2 Al for Ti and 1 O vacancy, with its cations in a quasi-random order, stress-free", "what_changes": "the share", "about": "These values are gathered from the members' own records, and the series may have further members that aren't given here. A pair of members is compared in the methods that have both. The methods disagree on it if two put it in opposite orders, each by more than any stated margin, and it's otherwise too close to tell if one is within that margin. Signs are counted likewise. A percentage is null where the mean size is within the margin. Agreement between methods doesn't show that they're right.", "quantities": [{"quantity": "1000 over the mean static permittivity", "methods_and_checks": [{"for": ["n = 0"], "about": "DFT in VASP at 0 K, in small ordered cells, from structures that the learned potential PET-MAD proposed. Each functional has its own relaxations. A ferroelectric cell's permittivity is that of one frozen domain. So a dopant or strain that makes it more polar can lower it here, and yet raise it at room temperature, by bringing the Curie point nearer. No such permittivity has a check against measurements. Of the checks against measurements that bear on such cells, r²SCAN+rVV10 passed 1 and missed 2, as the members' records say. Undoped rutile TiO₂ is much too soft here. Its permittivity in r²SCAN+rVV10 is about 270 along a and 440 along c, against a measured 90 and 167 at room temperature, and 115 and 251 at 4 K (Samara and Peercy). So it probably turns polar too readily with strain or dopants. In PBEsol even the stress-free crystal distorts, by its vibration at (½, ½, ¼), which the real one doesn't."}, {"for": ["n = 1 in 16 formula units, Ti₁₄Al₂O₃₁", "n = 1 in 12 formula units, Ti₁₀Al₂O₂₃", "n = 1 in 8 formula units, Ti₆Al₂O₁₅", "n = 2 in 12 formula units, Ti₈Al₄O₂₂"], "about": "DFT in VASP at 0 K, in small ordered cells, from structures that the learned potential PET-MAD proposed. Each functional has its own relaxations. A ferroelectric cell's permittivity is that of one frozen domain. So a dopant or strain that makes it more polar can lower it here, and yet raise it at room temperature, by bringing the Curie point nearer. No such permittivity has a check against measurements. Of the checks against measurements that bear on such cells, r²SCAN+rVV10 passed 1 and missed 3, as the members' records say. It missed the check of changes with doping and alloying. A doped cell is one arrangement in one shape of cell, either of which can decide the sign of a change. Undoped rutile TiO₂ is much too soft here. Its permittivity in r²SCAN+rVV10 is about 270 along a and 440 along c, against a measured 90 and 167 at room temperature, and 115 and 251 at 4 K (Samara and Peercy). So it probably turns polar too readily with strain or dopants. In PBEsol even the stress-free crystal distorts, by its vibration at (½, ½, ¼), which the real one doesn't."}], "members": [{"member": "n = 0", "note": "Its own record lists a doubt.", "r²SCAN+rVV10": 3.1, "PBEsol": 2.1, "LDA": 4.1}, {"member": "n = 1 in 16 formula units, Ti₁₄Al₂O₃₁", "note": "By formal charges, its ions' shifts give a polarisation in µC/cm² of 2.2 in r²SCAN+rVV10, 3.4 in PBEsol and 2.3 in the LDA. Its own record lists a doubt.", "r²SCAN+rVV10": 6.3, "PBEsol": 5.8, "LDA": 7.9}, {"member": "n = 1 in 12 formula units, Ti₁₀Al₂O₂₃", "note": "As the cell repeats, its added Al atoms form endless rows of sites under 4.7 Å apart. By formal charges, its ions' shifts give a polarisation in µC/cm² of 3.6 in r²SCAN+rVV10, 3.4 in PBEsol and 4.5 in the LDA. Its own record lists a doubt.", "r²SCAN+rVV10": 8.0, "PBEsol": 5.5, "LDA": 8.0}, {"member": "n = 1 in 8 formula units, Ti₆Al₂O₁₅", "note": "As the cell repeats, its added Al atoms form endless rows of sites under 4.7 Å apart. By formal charges, its ions' shifts give a polarisation in µC/cm² of 9.2 in r²SCAN+rVV10, 9.2 in PBEsol and 10.2 in the LDA.", "r²SCAN+rVV10": 24.7, "PBEsol": 22.5, "LDA": 24.2}, {"member": "n = 2 in 12 formula units, Ti₈Al₄O₂₂", "note": "As the cell repeats, its added Al atoms form endless sheets of sites under 4.7 Å apart. By formal charges, its ions' shifts give a polarisation in µC/cm² of 4.4 in r²SCAN+rVV10, 4.8 in PBEsol and 4.1 in the LDA.", "r²SCAN+rVV10": 27.1, "PBEsol": 23.8, "LDA": 27.8}], "agreement": {"margin": 0.4, "all methods": {"on_each_member's_sign": {"agree": 5, "disagree": 0}, "on_each_pair's_order": {"agree": 9, "disagree": 0, "too_close_to_tell": 1}}, "PBEsol against r²SCAN+rVV10": {"on_each_member's_sign": {"agree": 5, "disagree": 0}, "on_each_pair's_order": {"agree": 9, "disagree": 0, "too_close_to_tell": 1}, "mean_difference": -1.9, "mean_absolute_difference_as_percent_of_the_mean_size": 13.7, "mean_absolute_difference_in_changes_between_members_as_percent_of_their_mean_size": 10.7}, "LDA against r²SCAN+rVV10": {"on_each_member's_sign": {"agree": 5, "disagree": 0}, "on_each_pair's_order": {"agree": 9, "disagree": 0, "too_close_to_tell": 1}, "mean_difference": 0.56, "mean_absolute_difference_as_percent_of_the_mean_size": 5.5, "mean_absolute_difference_in_changes_between_members_as_percent_of_their_mean_size": 7.8}}}, {"quantity": "the permittivity between fields of ±1 MV/cm along the most polarisable axis", "methods_and_checks": [{"for": ["n = 0"], "about": "DFT in VASP at 0 K, in small ordered cells, from structures that the learned potential PET-MAD proposed. Each functional has its own relaxations. Of the checks against measurements that bear on such cells, r²SCAN+rVV10 passed none and missed 1, as the members' records say."}, {"for": ["n = 1 in 16 formula units, Ti₁₄Al₂O₃₁", "n = 1 in 12 formula units, Ti₁₀Al₂O₂₃", "n = 1 in 8 formula units, Ti₆Al₂O₁₅", "n = 2 in 12 formula units, Ti₈Al₄O₂₂"], "about": "DFT in VASP at 0 K, in small ordered cells, from structures that the learned potential PET-MAD proposed. Each functional has its own relaxations. Of the checks against measurements that bear on such cells, r²SCAN+rVV10 passed none and missed 1, as the members' records say. A doped cell is one arrangement in one shape of cell, either of which can decide the sign of a change."}], "members": [{"member": "n = 0", "note": "Its own record lists a doubt.", "r²SCAN+rVV10": 304.0, "PBEsol": 415.0, "LDA": 272.0}, {"member": "n = 1 in 16 formula units, Ti₁₄Al₂O₃₁", "note": "Its own record lists a doubt.", "r²SCAN+rVV10": 148.0, "PBEsol": 196.0, "LDA": 139.0}, {"member": "n = 1 in 12 formula units, Ti₁₀Al₂O₂₃", "note": "As the cell repeats, its added Al atoms form endless rows of sites under 4.7 Å apart. Its own record lists a doubt.", "r²SCAN+rVV10": 125.0, "PBEsol": 168.0, "LDA": 128.0}, {"member": "n = 1 in 8 formula units, Ti₆Al₂O₁₅", "note": "As the cell repeats, its added Al atoms form endless rows of sites under 4.7 Å apart.", "r²SCAN+rVV10": 43.8, "PBEsol": 48.2, "LDA": 44.6}, {"member": "n = 2 in 12 formula units, Ti₈Al₄O₂₂", "note": "As the cell repeats, its added Al atoms form endless sheets of sites under 4.7 Å apart.", "r²SCAN+rVV10": 37.9, "PBEsol": 43.0, "LDA": 36.7}], "agreement": {"margin": 8.2, "all methods": {"on_each_member's_sign": {"agree": 5, "disagree": 0}, "on_each_pair's_order": {"agree": 9, "disagree": 0, "too_close_to_tell": 1}}, "PBEsol against r²SCAN+rVV10": {"on_each_member's_sign": {"agree": 5, "disagree": 0}, "on_each_pair's_order": {"agree": 9, "disagree": 0, "too_close_to_tell": 1}, "mean_difference": 42.3, "mean_absolute_difference_as_percent_of_the_mean_size": 32.1, "mean_absolute_difference_in_changes_between_members_as_percent_of_their_mean_size": 40.2}, "LDA against r²SCAN+rVV10": {"on_each_member's_sign": {"agree": 5, "disagree": 0}, "on_each_pair's_order": {"agree": 9, "disagree": 0, "too_close_to_tell": 1}, "mean_difference": -7.68, "mean_absolute_difference_as_percent_of_the_mean_size": 7.0, "mean_absolute_difference_in_changes_between_members_as_percent_of_their_mean_size": 12.5}}}, {"quantity": "the gap, in eV", "methods_and_checks": [{"for": ["n = 0"], "about": "DFT in VASP at 0 K, in small ordered cells, from structures that the learned potential PET-MAD proposed. Each functional has its own relaxations, but for the hybrids and any G₀W₀, which are on the r²SCAN+rVV10 structures. Of the checks against measurements that bear on such cells, HSE06 passed 1 and missed none, as the members' records say."}, {"for": ["n = 1 in 16 formula units, Ti₁₄Al₂O₃₁", "n = 1 in 12 formula units, Ti₁₀Al₂O₂₃", "n = 1 in 8 formula units, Ti₆Al₂O₁₅", "n = 2 in 12 formula units, Ti₈Al₄O₂₂"], "about": "DFT in VASP at 0 K, in small ordered cells, from structures that the learned potential PET-MAD proposed. Each functional has its own relaxations, but for the hybrids and any G₀W₀, which are on the r²SCAN+rVV10 structures. Of the checks against measurements that bear on such cells, HSE06 passed 1 and missed none, as the members' records say. A doped cell is one arrangement in one shape of cell, either of which can decide the sign of a change."}], "members": [{"member": "n = 0", "note": "Its own record lists a doubt.", "r²SCAN+rVV10": 2.21, "PBEsol": 1.87, "LDA": 1.84, "HSE06": 3.4, "dielectric-dependent hybrid": 3.0, "G₀W₀": 3.56}, {"member": "n = 1 in 16 formula units, Ti₁₄Al₂O₃₁", "note": "Its own record lists a doubt.", "r²SCAN+rVV10": 2.32, "PBEsol": 1.97, "LDA": 1.91, "HSE06": 3.51, "dielectric-dependent hybrid": 3.29}, {"member": "n = 1 in 12 formula units, Ti₁₀Al₂O₂₃", "note": "As the cell repeats, its added Al atoms form endless rows of sites under 4.7 Å apart. Its own record lists a doubt.", "r²SCAN+rVV10": 2.32, "PBEsol": 1.97, "LDA": 1.91, "HSE06": 3.52, "dielectric-dependent hybrid": 3.32}, {"member": "n = 1 in 8 formula units, Ti₆Al₂O₁₅", "note": "As the cell repeats, its added Al atoms form endless rows of sites under 4.7 Å apart.", "r²SCAN+rVV10": 2.61, "PBEsol": 2.22, "LDA": 2.19, "HSE06": 3.83, "dielectric-dependent hybrid": 3.79}, {"member": "n = 2 in 12 formula units, Ti₈Al₄O₂₂", "note": "As the cell repeats, its added Al atoms form endless sheets of sites under 4.7 Å apart.", "r²SCAN+rVV10": 2.49, "PBEsol": 2.12, "LDA": 2.09, "HSE06": 3.73, "dielectric-dependent hybrid": 3.8}], "agreement": {"margin": 0.02, "all methods": {"on_each_member's_sign": {"agree": 5, "disagree": 0}, "on_each_pair's_order": {"agree": 8, "disagree": 0, "too_close_to_tell": 2}}, "PBEsol against r²SCAN+rVV10": {"on_each_member's_sign": {"agree": 5, "disagree": 0}, "on_each_pair's_order": {"agree": 9, "disagree": 0, "too_close_to_tell": 1}, "mean_difference": -0.36, "mean_absolute_difference_as_percent_of_the_mean_size": 15.1, "mean_absolute_difference_in_changes_between_members_as_percent_of_their_mean_size": 12.4}, "LDA against r²SCAN+rVV10": {"on_each_member's_sign": {"agree": 5, "disagree": 0}, "on_each_pair's_order": {"agree": 9, "disagree": 0, "too_close_to_tell": 1}, "mean_difference": -0.402, "mean_absolute_difference_as_percent_of_the_mean_size": 16.8, "mean_absolute_difference_in_changes_between_members_as_percent_of_their_mean_size": 11.3}, "HSE06 against r²SCAN+rVV10": {"on_each_member's_sign": {"agree": 5, "disagree": 0}, "on_each_pair's_order": {"agree": 9, "disagree": 0, "too_close_to_tell": 1}, "mean_difference": 1.21, "mean_absolute_difference_as_percent_of_the_mean_size": 50.5, "mean_absolute_difference_in_changes_between_members_as_percent_of_their_mean_size": 13.4}, "dielectric-dependent hybrid against r²SCAN+rVV10": {"on_each_member's_sign": {"agree": 5, "disagree": 0}, "on_each_pair's_order": {"agree": 8, "disagree": 0, "too_close_to_tell": 2}, "mean_difference": 1.05, "mean_absolute_difference_as_percent_of_the_mean_size": 43.9, "mean_absolute_difference_in_changes_between_members_as_percent_of_their_mean_size": 128.9}}}]}